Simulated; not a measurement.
{"formula": "Ti3Nb2In2", "space_group": "C2/m", "property": "Bader charges", "method": {"name": "r²SCAN, with Bader's analysis of the density", "program": "our DFT code", "known_error": "In our tests on over 100 crystals, our DFT code's and VASP's mean charges of an element differed by 0.01 e in the median, and by about 0.3 e at most, in perchlorates, where our DFT code's match a calculation with all the electrons."}, "notes": ["Sites are numbered by element in the order of the structure's list, and are given only where an element's atoms differ by 0.05 e or more.", "A Bader charge is not an oxidation state: in a salt it's usually smaller, and in an alloy it also counts how the atoms share the space.", "Our own script averages the atoms' charges, and gives any maximum of the density on a bond between two like atoms of a non-metal or metalloid to those atoms.", "Electrons between the atoms, as in an electride, count as an atom's unless the density has a maximum there.", "The remaining notes are on the crystal's structure and ground state.", "r²SCAN can give a metal moments that are too large, or that the real one lacks, and can choose the wrong order."], "structure": {"cell": {"a": 10.157, "b": 3.645, "c": 7.064, "beta": 97.47}, "sites": [["Ti", "2a", 0, 0, 0], ["Ti", "4i", 0.151, 0, 0.4204], ["Nb", "4i", 0.2899, 0, 0.8645], ["In", "4i", 0.4268, 0, 0.2857]], "relaxed_in": "r²SCAN", "starting_structure": "a calculated one from the Alexandria database"}, "values": {"mean_charges_e": {"Ti": 0.86, "Nb": -0.28, "In": -1.01}, "charges_of_unlike_sites_e": {"Ti1": 0.93, "Ti2": 0.82}, "mean_basin_volumes_Å3": {"Ti": 13.3, "Nb": 20.8, "In": 24.1}}, "ground_state": {"method": "r²SCAN", "program": "our DFT code", "energy_above_hull_meV_per_atom": 51, "magnetic_order": "ferromagnetic"}, "run_times": {"this_property": ["Our DFT code, r²SCAN single point with Bader charges (7 atoms, 960 k-points, spin-polarised): 52 s on 16 vCPUs (AMD EPYC)."]}}